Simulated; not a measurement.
{"formula": "KNd(SO4)2·H2O", "space_group": "P2_1/c", "property": "point defect", "of": {"defect": "interstitial O"}, "method": {"name": "r²SCAN supercell at one k-point, searched from several starting structures in PBEsol, corrected for its size, and set against HSE06's band edges", "program": "VASP 6.6.1, with our DFT code for the band edges and the permittivity, and pydefect 0.10.1 for the correction"}, "notes": ["Charges from +2 to −2 were calculated, in a supercell of 120 atoms whose images lie 10.5 Å apart. There, at one mean-value k-point, away from Γ, VASP relaxed 17 defect structures with PBEsol, and then, with r²SCAN, the best at each charge that the defect held. A relaxation stops, often at its first step in the second functional, once it is predicted to gain under 4 meV more in the first or 8 meV in the second, and that gain is counted. One that runs out of steps may have up to 50 meV left. The size correction (after Kumagai and Oba) uses a static permittivity of 6.6 to 8.0 by axis.", "Each charge's spin was chosen at a k-point that splits degenerate levels, and in PBEsol unless another came close there, so a higher one may be the true one. Only its likeliest places were calculated, so a lower one may have been missed. Only the nearest neighbours are listed, so longer bonds may be left out.", "The remaining notes are on the crystal's structure and ground state.", "Nd is calculated as trivalent, with its 4f electrons held in the core, so their moment and levels are left out. Its PAW file is pslibrary's, regenerated with an added f projector that was set by agreement with VASP.", "The gap in r²SCAN is usually too narrow, but the 4f levels that are left out, above all Pr's and Tb's, can really lie inside a wide gap, and make the real one narrower still."], "caution": "Some of these results are doubtful; see the notes after them.", "structure": {"cell": {"a": 10.061, "b": 8.497, "c": 10.285, "beta": 118.18}, "sites": [["K", "4e", 0.2149, 0.1845, 0.1907], ["Nd", "4e", 0.2653, 0.6602, 0.0363], ["H", "4e", 0.2734, 0.5147, 0.4254], ["H", "4e", 0.4015, 0.4937, 0.5868], ["S", "4e", 0.0467, 0.6313, 0.1771], ["S", "4e", 0.4822, 0.687, 0.8923], ["O", "4e", 0.0483, 0.746, 0.0688], ["O", "4e", 0.0668, 0.7112, 0.3122], ["O", "4e", 0.0994, 0.049, 0.3868], ["O", "4e", 0.1743, 0.5211, 0.2113], ["O", "4e", 0.3027, 0.5412, 0.5278], ["O", "4e", 0.3329, 0.6082, 0.8333], ["O", "4e", 0.4036, 0.0831, 0.6128], ["O", "4e", 0.4671, 0.6742, 0.2983], ["O", "4e", 0.4755, 0.2634, 0.9555]], "relaxed_in": "r²SCAN", "starting_structure": "a calculated one from the Materials Project"}, "values": {"stable_charges": null, "transition_levels": null, "formation_energy_with_fermi_level_at_valence_band_top_eV": null, "formation_energy_with_fermi_level_in_mid_gap_eV": null}, "ground_state": {"method": "r²SCAN", "program": "our DFT code", "energy_above_hull_meV_per_atom": 2, "magnetic_order_without_4f_moments": "none"}, "notes_on_the_results": {"notes": ["The band edges are HSE06's, by our DFT code, 7.5 eV apart. Aligned by the mean electrostatic potential, HSE06's valence-band top lies 0.83 eV below r²SCAN's, and its conduction-band bottom 0.33 eV above r²SCAN's, whose gap is 6.37 eV with the supercell's settings. The 4f electrons of Nd are held in the core, so any band edge, level or trapping that they would bring is left out. Unless it is said below, a deep level stays put while those edges move, so its depth changes by that edge's shift.", "The defect's levels aren't settled, since at a charge of +2, −1 and −2 a run didn't finish or didn't settle.", "The study goes on without counting those runs of the defect, so none of the numbers below is settled. As the Fermi level rises through the gap, the defect's charge goes from +1 to 0, then −2. (+1/0) lies 1.75 eV above the valence-band top and 5.78 eV below the conduction-band bottom. (0/−2) lies 3.63 eV above the valence-band top and 3.90 eV below the conduction-band bottom. It takes more than one electron at once (negative U), and there the charge −1 lies 0.39 eV higher.", "At a charge of −2, it has 1 S at 1.74 Å and 2 Nd at 2.36 to 2.40 Å, and 9 O atoms have moved 0.6 to 0.8 Å off their sites. At a charge of 0, it has 1 O at 1.47 Å. At a charge of +1, with one unpaired electron and 89% of the atoms' spin on two O, it has 1 O at 1.33 Å, and one O atom has moved 1.0 Å off its site.", "Formation energy, not settled: 3.04 eV with the Fermi level in mid-gap (1.56 eV at the valence-band top and −4.49 eV at the conduction-band bottom), under the conditions of growth that favour the defect most, with a chemical potential, counted from the element at 0 K, of −1.10 eV for O, in equilibrium with O₂ gas at 1000 K and 1 bar. Under the conditions that favour it least, it costs 0.61 eV more. Where the energy is below zero, the defect would form until it had moved the Fermi level. These energies put the crystal 2 meV per atom above its competing phases of other formulas, which is within the functional's error, so it is taken as level with them, which narrows the chemical potentials' range or fixes them.", "At a charge of −1 the defect can capture a hole from the valence-band top, which frees 4.02 eV. Its luminescence isn't settled, since the run at a charge of 0 with the atoms held didn't finish. This capture is at the level (0/−1), 4.02 eV above the valence-band top and 3.51 eV below the conduction-band bottom. That isn't among the levels above, since the state at a charge of −1 misses being stable by 0.39 eV where it comes nearest. In that state, with one unpaired electron and 91% of the atoms' spin on two O, it has 1 S at 1.82 Å, 1 O at 2.03 Å and 2 Nd at 2.49 to 2.60 Å, and 7 O atoms have moved 0.6 to 0.8 Å off their sites.", "At a charge of +2, −1 and −2 at least one starting structure didn't settle, or rearranged the whole cell, and is left out."], "on_the_method": {"known_error": "This sort of defect wasn't checked systematically, but donors' levels deeper than 0.1 eV were 0.4 eV from measured ones on average, and anion vacancies' 0.6 eV; formation energies were 0.5 eV off for Schottky and Frenkel pairs, nearly all in halides, and a like calculation of neutral oxygen vacancies was 0.8 eV off."}}, "run_times": {"this_property": ["Our DFT code, r²SCAN single point (60 atoms, 16 k-points): 17 s on 16 vCPUs (Intel Xeon).", "Our DFT code, HSE06 single point (60 atoms, 8 k-points): 2.2 min on 32 vCPUs (AMD EPYC).", "Our DFT code, r²SCAN single point with band energies (60 atoms, 36 k-points, bands at 4 k-points): 14 s on 16 vCPUs (AMD EPYC).", "Our DFT code, r²SCAN DFPT Γ-point phonons, permittivity and Born charges with their ground state (60 atoms, 16 k-points): 63 min on 16 vCPUs (AMD EPYC).", "pydefect, finite-size charge corrections, 12 runs: 2 to 4 s each on 4 vCPUs (Intel Xeon), summing to 29 s.", "Its runs, timed or not, include those on the perfect crystal, and any on an element, but not those behind its hull of competing phases."]}}